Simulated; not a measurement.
{"formula": "Rb2EuCl4", "space_group": "I4/mmm", "property": "Bader charges", "method": {"name": "r²SCAN+rVV10, with Bader's analysis of the density", "program": "our DFT code", "known_error": "In our tests on over 100 crystals, our DFT code's and VASP's mean charges of an element differed by 0.01 e in the median, and by about 0.3 e at most, in perchlorates, where our DFT code's match a calculation with all the electrons."}, "notes": ["A Bader charge is not an oxidation state: in a salt it's usually smaller, and in an alloy it also counts how the atoms share the space.", "Our own script averages the atoms' charges, and gives any maximum of the density on a bond between two like atoms of a non-metal or metalloid to those atoms.", "The remaining notes are on the crystal's structure and ground state.", "r²SCAN can make the volume of a compound of divalent Eu 5% too small.", "r²SCAN puts europium's filled 4f states too high, so the real gap may be much wider than r²SCAN's.", "r²SCAN+rVV10 can choose the wrong magnetic order, or give one to a crystal that really has none."], "caution": "The crystal's structure or ground state is in some doubt; see the notes after the results.", "values": {"mean_charges_e": {"Rb": 0.89, "Eu": 1.55, "Cl": -0.83}, "mean_basin_volumes_Å3": {"Rb": 31.3, "Eu": 19.0, "Cl": 38.1}}, "structure": {"cell": {"a": 5.51, "c": 16.507}, "sites": [["Rb", "4e", 0, 0, 0.3609], ["Eu", "2a", 0, 0, 0], ["Cl", "4c", 0, 0.5, 0], ["Cl", "4e", 0, 0, 0.17]], "relaxed_in": "r²SCAN+rVV10", "starting_structure": "a calculated one from the Open Quantum Materials Database"}, "ground_state": {"method": "r²SCAN+rVV10", "program": "our DFT code", "energy_above_hull_meV_per_atom": 81, "magnetic_order": "ferromagnetic", "kind_of_order_is_decided_in_this_method": false}, "notes_on_the_results": {"notes": ["The basins leave out 7% of the cell, where the density is under 0.001 electrons per bohr³.", "The remaining notes are on the crystal's structure and ground state.", "The magnetic order is undecided, since the lowest states are too close to rank with confidence."]}, "run_times": {"this_property": ["Our DFT code, r²SCAN+rVV10 single point with Bader charges (7 atoms, 200 k-points, spin-polarised): 70 s on 4 vCPUs (Intel Xeon)."]}}